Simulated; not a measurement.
{"series": "As on B's site in cubic BN, at each charge, as a scatterer of heat", "what_changes": "the charge", "about": "These values are gathered from the members' own records, and the series may have further members that aren't given here. A pair of members is compared in the methods that have both. The methods disagree on it if two put it in opposite orders, each by more than any stated margin, and it's otherwise too close to tell if one is within that margin. Signs are counted likewise. A percentage is null where the mean size is within the margin. Agreement between methods doesn't show that they're right.", "quantities": [{"quantity": "the thermal resistivity that 1e20 defects per cm³ add at 300 K, in m K/kW", "methods_and_checks": ["Each value is from VASP's force constants in that method, our T-matrix for one defect, and phono3py's Boltzmann equation, with our own sum over the three lowest branches. HSE06 and PBEsol take part of their force constants from r²SCAN, so the three aren't independent. Scattering by free carriers is left out, and for dopants that give them the measured added resistivity is typically four times r²SCAN's. For other impurities r²SCAN's is typically off by a factor of 1.6, either way. Both missed our pass mark of 1.5. Defects nearly always lower the conductivity, so the tally of signs says little here."], "members": [{"member": "a charge of +2", "r²SCAN": 1.84, "HSE06": 1.73, "PBEsol": 1.76}, {"member": "a charge of +1", "r²SCAN": 2.22, "HSE06": 2.04, "PBEsol": 2.16}, {"member": "a charge of 0", "r²SCAN": 2.93, "HSE06": 2.61, "PBEsol": 2.7}], "agreement": {"all methods": {"on_each_member's_sign": {"agree": 3, "disagree": 0}, "on_each_pair's_order": {"agree": 3, "disagree": 0}}, "HSE06 against r²SCAN": {"on_each_member's_sign": {"agree": 3, "disagree": 0}, "on_each_pair's_order": {"agree": 3, "disagree": 0}, "mean_difference": -0.203, "mean_absolute_difference_as_percent_of_the_mean_size": 8.7, "mean_absolute_difference_in_changes_between_members_as_percent_of_their_mean_size": 19.3}, "PBEsol against r²SCAN": {"on_each_member's_sign": {"agree": 3, "disagree": 0}, "on_each_pair's_order": {"agree": 3, "disagree": 0}, "mean_difference": -0.123, "mean_absolute_difference_as_percent_of_the_mean_size": 5.3, "mean_absolute_difference_in_changes_between_members_as_percent_of_their_mean_size": 15.6}}}, {"quantity": "the fall in the conductivity, as a mean over directions, at 300 K with 1e20 defects per cm³, in per cent", "methods_and_checks": ["Each value is from VASP's force constants in that method, our T-matrix for one defect, and phono3py's Boltzmann equation, with our own sum over the three lowest branches. HSE06 and PBEsol take part of their force constants from r²SCAN, so the three aren't independent. Scattering by free carriers is left out, and for dopants that give them the measured added resistivity is typically four times r²SCAN's. For other impurities r²SCAN's is typically off by a factor of 1.6, either way. Both missed our pass mark of 1.5. Defects nearly always lower the conductivity, so the tally of signs says little here."], "members": [{"member": "a charge of +2", "r²SCAN": 59.1, "HSE06": 60.3, "PBEsol": 59.8}, {"member": "a charge of +1", "r²SCAN": 63.7, "HSE06": 64.2, "PBEsol": 64.5}, {"member": "a charge of 0", "r²SCAN": 69.8, "HSE06": 69.7, "PBEsol": 69.5}], "agreement": {"margin": 1.0, "all methods": {"on_each_member's_sign": {"agree": 3, "disagree": 0}, "on_each_pair's_order": {"agree": 3, "disagree": 0}}, "HSE06 against r²SCAN": {"on_each_member's_sign": {"agree": 3, "disagree": 0}, "on_each_pair's_order": {"agree": 3, "disagree": 0}, "mean_difference": 0.533, "mean_absolute_difference_as_percent_of_the_mean_size": 0.9, "mean_absolute_difference_in_changes_between_members_as_percent_of_their_mean_size": 12.1}, "PBEsol against r²SCAN": {"on_each_member's_sign": {"agree": 3, "disagree": 0}, "on_each_pair's_order": {"agree": 3, "disagree": 0}, "mean_difference": 0.4, "mean_absolute_difference_as_percent_of_the_mean_size": 0.9, "mean_absolute_difference_in_changes_between_members_as_percent_of_their_mean_size": 10.3}}}, {"quantity": "the guest's mean stiffness against being moved alone, as a change in per cent from that of the atom that it replaces", "methods_and_checks": ["Each value is from VASP's force constants in that method, our T-matrix for one defect, and phono3py's Boltzmann equation, with our own sum over the three lowest branches. HSE06 and PBEsol take part of their force constants from r²SCAN, so the three aren't independent. Scattering by free carriers is left out, and for dopants that give them the measured added resistivity is typically four times r²SCAN's. For other impurities r²SCAN's is typically off by a factor of 1.6, either way. Both missed our pass mark of 1.5."], "members": [{"member": "a charge of +2", "r²SCAN": 64.0, "HSE06": 59.0, "PBEsol": 55.0}, {"member": "a charge of +1", "r²SCAN": 28.0, "HSE06": 28.0, "PBEsol": 22.0}, {"member": "a charge of 0", "r²SCAN": 13.0, "HSE06": 13.0, "PBEsol": 9.0}], "agreement": {"margin": 2.0, "all methods": {"on_each_member's_sign": {"agree": 3, "disagree": 0}, "on_each_pair's_order": {"agree": 3, "disagree": 0}}, "HSE06 against r²SCAN": {"on_each_member's_sign": {"agree": 3, "disagree": 0}, "on_each_pair's_order": {"agree": 3, "disagree": 0}, "mean_difference": -1.67, "mean_absolute_difference_as_percent_of_the_mean_size": 4.8, "mean_absolute_difference_in_changes_between_members_as_percent_of_their_mean_size": 9.8}, "PBEsol against r²SCAN": {"on_each_member's_sign": {"agree": 3, "disagree": 0}, "on_each_pair's_order": {"agree": 3, "disagree": 0}, "mean_difference": -6.33, "mean_absolute_difference_as_percent_of_the_mean_size": 18.1, "mean_absolute_difference_in_changes_between_members_as_percent_of_their_mean_size": 9.8}}}]}